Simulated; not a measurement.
{"material": "amorphous Hf₄₆Zr₄₀Al₁₄ oxide", "family": "amorphous high-κ oxides", "design": {"base": "Hf", "second": "Al", "second_percent": 14, "third": "Zr", "third_percent": 40, "fourth": null, "fourth_percent": 0, "nitrogen": 0}, "nominal_atomic_percent": {"Al": 4.78, "Hf": 15.7, "O": 65.87, "Zr": 13.65}, "method": "One cell of this glass, which learned potentials quenched from the melt and DFT then relaxed. One cell's values scatter about the glass's. Springs kept the hot anions from pairing. So fast a quench leaves more disorder than a real glass has, and the composition may really crystallise or unmix. VASP then calculated the cells in r²SCAN+rVV10 at one k-point, without spin. A cell counts as relaxed if no force is over 0.15 eV/Å. A learned potential proposes how the ions follow a strain or a field, and directions in which it slides are pinned. That can leave one cell's modulus a fifth too high. The moduli are Voigt's averages, an upper bound. Neighbours are counted within 1.32 times the cation's usual distance to its three nearest anions, and their means are over the cations. The mean bond length averages each kind of bond's median. The formation energy is from the elements' crystals and molecules, whose runs had their own cutoff and k-meshes, with no correction. The electrons' responses are plain r²SCAN's. The spectrum is of independent electrons on a finer mesh, with the empty bands raised by HSE06's shift. Tauc's line is fitted where α is 30,000 to 200,000 per cm, and no gap is given where it ends well below the cells' lowest transitions. The index is at 633 nm, from ε∞ in a finite field, with that spectrum's dispersion.", "check_against_measurements": {"summary": "Against measurements on dense films and bulk glasses of oxides and oxynitrides, this method's mean error, and its root-mean-square error in a change, were: density 1% low and 5% (45 cases); Young's modulus 18% low and 21% (29 cases); index 1% high and 3% (34 cases); dielectric constant κ 3% low and 37% (76 cases); Tauc gap 13% low and 23% (31 cases, and 1 with no value). Over amorphous materials of all sorts, they were 1% high and 2% for 50 bond lengths, and 1% high and 13% for 53 coordination numbers. No formation energy or thermal conductivity was compared.", "properties": {"density": {"bar": "met", "least_change_taken_as_resolved": "12%"}, "Young's modulus": {"bar": "missed, with an error in a change of 21% (23% among films), against a bar of 11% and 64% for predicting no change", "least_change_taken_as_resolved": "26%"}, "refractive index": {"bar": "missed, with an error in a change of 4.1% among films, against a bar of 3.5% and 19% for predicting no change", "least_change_taken_as_resolved": "7%"}, "dielectric constant κ": {"bar": "missed, with an error in a change of 37% (45% among films), against a bar of 15% and 90% for predicting no change", "least_change_taken_as_resolved": "57%"}, "Tauc gap": {"bar": "missed, with an error in a change of 23%, against a bar of 9% and 39% for predicting no change", "least_change_taken_as_resolved": "26%"}, "mean bond length": {"bar": "missed, with an error in a change of 2.7% among films, against a bar of 2% and 22% for predicting no change", "least_change_taken_as_resolved": "4%"}, "mean coordination number": {"bar": "missed, with an error in a change of 13% (15% among films), against a bar of 10% and 69% for predicting no change", "least_change_taken_as_resolved": "17%"}}}, "known_limit": "In the comparison with measurements, five of nine films with much La or Zr had a calculated κ of 1.6 to 1.8 times the measured one, though two of LaLuO₃ had a third too little. So a rise in κ that comes from adding either may not be real.", "atoms_in_the_cell": {"Al": 6, "Hf": 15, "O": 65, "Zr": 13}, "density_g_per_cm3": 7.182, "youngs_modulus_gpa": 166.688, "mean_coordination": 6.265, "mean_bond_length_angstrom": 2.076, "formation_energy_ev_per_atom": -3.633, "static_dielectric_constant": 19.191, "refractive_index": 2.095, "tauc_gap_ev": 5.253, "bulk_modulus_gpa": 144.728, "shear_modulus_gpa": 63.716, "electronic_dielectric_constant": 4.26, "hse06_gap_between_levels_at_gamma_ev": 5.071, "failures": [], "structure_from_the_learned_potential": {"cubic_cell_side_angstrom": 10.557, "positions_angstrom": {"Al": [[2.897, 7.228, 0.979], [4.415, 9.667, 8.424], [6.667, 9.745, 0.087], [2.587, 7.781, 6.67], [9.901, 10.264, 5.922], [8.838, 4.323, 0.188]], "Hf": [[1.734, 10.416, 1.127], [1.384, 4.097, 6.097], [4.784, 2.777, 6.062], [9.46, 9.824, 2.454], [8.447, 7.605, 4.525], [3.884, 2.271, 2.73], [7.127, 0.996, 8.005], [3.201, 5.195, 3.574], [5.738, 8.236, 2.742], [6.164, 5.542, 4.668], [6.871, 4.386, 8.432], [1.562, 4.214, 0.631], [3.236, 5.158, 8.583], [1.885, 0.575, 7.775], [0.815, 1.733, 3.956]], "O": [[0.901, 7.387, 6.632], [8.097, 2.912, 7.522], [2.681, 8.398, 4.988], [6.728, 1.8, 5.953], [4.851, 3.972, 4.213], [10.482, 3.306, 10.341], [5.61, 9.799, 1.555], [3.083, 1.45, 0.984], [9.985, 6.261, 4.298], [1.063, 0.415, 9.714], [7.484, 1.431, 3.256], [2.677, 8.862, 0.501], [8.58, 3.503, 1.802], [5.525, 2.559, 8.153], [7.124, 6.675, 3.22], [6.222, 0.82, 9.914], [4.667, 7.067, 1.255], [9.452, 7.765, 2.488], [9.958, 9.061, 4.611], [1.305, 0.334, 5.462], [2.978, 9.35, 7.399], [10.196, 5.48, 1.04], [6.586, 7.351, 5.613], [3.515, 1.215, 6.515], [3.669, 6.793, 7.591], [4.826, 1.374, 4.361], [0.83, 3.591, 2.404], [5.715, 10.032, 7.254], [10.423, 3.451, 4.591], [0.065, 0.926, 2.288], [9.007, 4.923, 8.964], [7.54, 3.185, 10.077], [7.601, 9.253, 3.502], [3.274, 4.061, 1.898], [2.831, 3.391, 9.74], [2.597, 0.7, 3.224], [5.152, 4.943, 9.506], [3.35, 4.004, 6.873], [7.778, 9.588, 8.948], [0.969, 2.353, 7.297], [1.234, 5.032, 8.015], [10.289, 9.232, 0.645], [9.546, 1.25, 5.075], [0.134, 9.986, 7.494], [8.042, 10.066, 6.3], [5.43, 8.602, 9.415], [4.601, 6.568, 3.848], [2.393, 5.959, 10.391], [6.2, 4.493, 6.468], [7.922, 4.425, 4.273], [7.302, 8.129, 0.666], [9.86, 4.408, 6.647], [2.099, 6.61, 2.473], [9.849, 7.68, 9.248], [3.626, 0.547, 9.074], [1.907, 5.691, 4.971], [1.101, 9.198, 2.734], [5.084, 9.422, 4.278], [9.083, 1.196, 8.768], [6.902, 6.526, 8.405], [5.417, 2.41, 1.386], [2.463, 3.04, 4.459], [8.204, 0.082, 0.919], [7.662, 5.73, 0.4], [8.797, 7.474, 6.612]], "Zr": [[7.375, 1.917, 1.259], [6.662, 0.239, 4.592], [9.984, 3.067, 8.441], [9.173, 7.228, 0.586], [3.326, 10.403, 4.964], [4.432, 2.102, 10.054], [9.822, 9.934, 9.341], [1.031, 7.686, 4.007], [5.999, 6.742, 10.299], [10.106, 6.386, 7.674], [8.522, 3.024, 5.52], [9.754, 4.643, 3.015], [7.017, 8.307, 7.402]]}}, "structure_relaxed_by_dft": {"cubic_cell_side_angstrom": 10.541, "positions_angstrom": {"Al": [[2.881, 7.216, 0.974], [4.401, 9.654, 8.419], [6.651, 9.721, 0.076], [2.587, 7.773, 6.653], [9.9, 10.245, 5.914], [8.828, 4.313, 0.188]], "Hf": [[1.73, 10.402, 1.136], [1.383, 4.088, 6.084], [4.778, 2.768, 6.061], [9.443, 9.804, 2.454], [8.437, 7.582, 4.517], [3.887, 2.274, 2.731], [7.122, 0.996, 7.987], [3.19, 5.187, 3.565], [5.744, 8.227, 2.724], [6.148, 5.524, 4.64], [6.857, 4.38, 8.41], [1.567, 4.197, 0.634], [3.229, 5.153, 8.565], [1.873, 0.579, 7.77], [0.814, 1.728, 3.948]], "O": [[0.9, 7.401, 6.616], [8.08, 2.915, 7.512], [2.694, 8.381, 4.972], [6.721, 1.798, 5.947], [4.833, 3.958, 4.198], [10.465, 3.299, 10.329], [5.594, 9.805, 1.547], [3.051, 1.479, 0.986], [9.975, 6.247, 4.3], [1.052, 0.425, 9.712], [7.478, 1.412, 3.244], [2.663, 8.849, 0.481], [8.573, 3.484, 1.795], [5.519, 2.56, 8.133], [7.12, 6.651, 3.202], [6.218, 0.821, 9.9], [4.646, 7.068, 1.253], [9.439, 7.746, 2.495], [9.939, 9.043, 4.603], [1.299, 0.326, 5.462], [2.98, 9.348, 7.366], [10.181, 5.463, 1.042], [6.577, 7.32, 5.598], [3.498, 1.23, 6.514], [3.676, 6.794, 7.577], [4.82, 1.373, 4.364], [0.841, 3.571, 2.408], [5.699, 10.023, 7.242], [10.402, 3.449, 4.584], [0.062, 0.921, 2.283], [8.998, 4.919, 8.954], [7.534, 3.177, 10.052], [7.591, 9.226, 3.49], [3.282, 4.062, 1.885], [2.818, 3.384, 9.705], [2.594, 0.707, 3.228], [5.136, 4.926, 9.493], [3.351, 4.008, 6.856], [7.762, 9.565, 8.938], [0.965, 2.352, 7.278], [1.233, 5.034, 7.996], [10.281, 9.201, 0.657], [9.536, 1.245, 5.07], [0.132, 9.975, 7.493], [8.03, 10.053, 6.288], [5.424, 8.595, 9.408], [4.596, 6.559, 3.83], [2.387, 5.948, 10.37], [6.201, 4.486, 6.443], [7.909, 4.416, 4.254], [7.272, 8.109, 0.69], [9.84, 4.408, 6.635], [2.087, 6.59, 2.463], [9.829, 7.669, 9.238], [3.614, 0.544, 9.065], [1.91, 5.695, 4.976], [1.108, 9.187, 2.741], [5.083, 9.408, 4.262], [9.067, 1.193, 8.745], [6.879, 6.51, 8.394], [5.408, 2.412, 1.382], [2.455, 3.047, 4.457], [8.2, 0.067, 0.903], [7.649, 5.711, 0.405], [8.779, 7.471, 6.605]], "Zr": [[7.363, 1.904, 1.241], [6.658, 0.231, 4.589], [9.967, 3.059, 8.431], [9.16, 7.214, 0.593], [3.326, 10.384, 4.973], [4.418, 2.102, 10.042], [9.802, 9.917, 9.346], [1.033, 7.667, 4.018], [5.986, 6.718, 10.289], [10.092, 6.384, 7.661], [8.508, 3.02, 5.511], [9.737, 4.634, 3.008], [6.995, 8.288, 7.385]]}}, "run_times": ["melt and quench on the learned potential PET-MAD-S 1.6 (with VASP's single points, to correct its pressure), 6 runs (99 to 100 atoms): 4,937 to 8,774 s each on 4 vCPUs (AMD EPYC).", "r²SCAN+rVV10 relaxation in VASP, 6 runs (99 to 100 atoms): 315 to 818 s each on 16 vCPUs (AMD EPYC).", "r²SCAN response to a field in VASP, 4 runs (99 to 100 atoms): 896 to 1,646 s each on 16 vCPUs (AMD EPYC, Intel Xeon).", "r²SCAN+rVV10 force constants in VASP, 4 runs (99 to 100 atoms): 613 to 722 s each on 16 vCPUs (AMD EPYC, Intel Xeon).", "r²SCAN+rVV10 elastic constants in VASP, 6 runs (99 to 100 atoms): 687 to 1,937 s each on 16 vCPUs (AMD EPYC, Intel Xeon).", "HSE06 levels in VASP, 4 runs (99 to 100 atoms): 230 to 304 s each on 16 vCPUs (AMD EPYC).", "r²SCAN optical spectrum in VASP, 4 runs (99 to 100 atoms): 621 to 952 s each on 16 vCPUs (AMD EPYC)."]}